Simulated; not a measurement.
{"material": "amorphous W₆₇N₃₃", "nominal_atomic_percent": {"N": 33.0, "W": 67.0}, "how_its_cells_were_made": "The learned potential PET-MAD-S 1.6 cooled 6 melts of about 100 atoms (starting temperature 4100 to 4500 K) at 91 to 99 K/ps, with its pressure corrected to DFT's, to 45% of their starting temperature, and then to 300 K in a few ps. VASP, in r²SCAN at one k-point, without spin, then relaxed each glass's atoms and volume at 0 K. Springs keep nitrogen atoms from pairing while a cell is hot, so a real melt might lose that nitrogen as gas. So fast a quench leaves more disorder than a real glass has, and the composition may really crystallise or unmix.", "cell": "Number 6 of 6. One cell's values scatter about the glass's.", "atoms_in_the_cell": {"N": 34, "W": 69}, "structure": {"method": "A learned potential's quench, relaxed in r²SCAN by VASP.", "cubic_cell_side_angstrom": 11.088, "positions_angstrom": {"N": [[0.23, 0.84, 2.08], [0.07, 10.24, 8.04], [4.55, 5.45, 7.46], [6.35, 8.53, 2.5], [8.07, 9.94, 1.54], [0.46, 7.79, 1.95], [8.98, 1.41, 9.98], [2.68, 8.61, 7.45], [3.96, 7.36, 10.9], [6.59, 5.67, 9.47], [1.91, 2.62, 3.81], [1.07, 1.19, 10.29], [2.45, 4.52, 5.97], [5.51, 2.9, 2.55], [7.62, 1.53, 6.53], [1.79, 11.04, 4.16], [3.08, 2.29, 1.11], [6.33, 7.63, 7.86], [0.61, 4.34, 7.83], [11.04, 2.96, 5.64], [2.86, 4.35, 9.41], [8.05, 4.2, 7.54], [4.31, 2.84, 7.68], [0.58, 8.69, 5.68], [1.53, 6.77, 8.96], [8.12, 9.73, 8.91], [2.82, 10.25, 9.71], [9.63, 7.26, 3.96], [2.16, 0.82, 7.26], [8.96, 4.32, 4.72], [0.01, 5.83, 5.58], [8.76, 9.18, 5.35], [2.84, 9.73, 1.5], [9.4, 1.86, 3.72]], "W": [[3.52, 3.49, 2.97], [5.79, 4.67, 10.95], [4.85, 10.98, 9.96], [2.7, 8.64, 5.25], [0.26, 1.47, 4.19], [2.85, 4.18, 0.3], [8.49, 6.21, 10.58], [1.45, 2.65, 6.9], [9.29, 9.91, 7.18], [9.78, 7.36, 6.15], [6.04, 4.09, 8.02], [0.65, 8.33, 7.81], [10.64, 0.98, 8.72], [9.88, 4.47, 6.57], [1.11, 2.86, 1.9], [6.38, 10.6, 2.79], [5.36, 1.67, 4.3], [9.86, 3.83, 2.88], [6.63, 2.42, 10.05], [5.12, 1.34, 1.42], [7.98, 5.97, 4.25], [10.41, 1.58, 0.32], [8.3, 8.74, 3.35], [7.53, 10.92, 5.33], [3.31, 5.88, 4.4], [4.1, 2.56, 9.59], [1.01, 4.46, 4.45], [7.57, 2.2, 2.93], [9.5, 8.24, 9.4], [7.26, 9.34, 10.68], [9.75, 6.43, 2.09], [9.65, 1.65, 6.43], [5.81, 5.64, 5.74], [10.64, 4.53, 0.16], [6.21, 9.7, 7.95], [3.45, 10.47, 7.65], [4.26, 3.57, 5.82], [7.29, 3.39, 5.53], [2.53, 5.38, 7.82], [5.18, 7.89, 3.97], [6.94, 6.78, 1.66], [0.62, 7.14, 4.13], [0.71, 10.02, 1.59], [1.05, 3.15, 9.59], [9.4, 0.11, 2.61], [2.54, 8.02, 2.56], [7.7, 0.81, 0.66], [4.8, 8.89, 1.16], [4.18, 6.18, 1.51], [8.02, 4.01, 1.02], [9.64, 8.78, 0.92], [10.73, 5.82, 8.85], [3.02, 1.01, 5.34], [0.76, 10.78, 6.1], [5.71, 7.45, 9.88], [7.08, 8.13, 5.98], [2.81, 0.4, 0.4], [5.07, 10.13, 5.46], [2.92, 8.25, 9.52], [9.01, 3.38, 9.14], [3.68, 10.57, 3.16], [0.75, 10.14, 10.2], [4.36, 7.5, 7.1], [0.58, 7.25, 10.9], [7.92, 6.2, 7.87], [5.87, 4.75, 3.22], [1.39, 5.58, 2.0], [7.83, 0.68, 8.47], [5.64, 1.37, 7.17]]}}, "density": {"method": "The volume that VASP's r²SCAN gave after the learned potential's quench.", "known_error": "Against 31 measured amorphous metals it was 3% high on average, and its root-mean-square error in a change was 9%.", "g_per_cm3": 16.0}, "resistivity": {"method": "Calculated by the Kubo–Greenwood formula, in r²SCAN without spin, by our plane-wave PAW DFT code, at 500 eV on a shifted 3×3×3 mesh. The formula's delta function is broadened to a half-width of 0.1 eV at 1/e of its height. The conductivity is averaged over the axes. The structure is VASP's relaxed one, with no thermal motion, so the temperature enters only by the Fermi function. Spin–orbit coupling, localisation beyond the cell, and a real sample's impurities, voids and surfaces are left out.", "known_error": "It narrowly missed our bar on 93 measured amorphous metals with under 40% of Mn, Fe and Co. It was about 10% low on average, and the root-mean-square error of the logarithm was 26% (32% among films), against 53% for one constant. By a split made afterwards, the 71 that are based on transition metals give 21% against 28%, with 83% of clearly different pairs in the right order, where our bar is 85%. All ten that measure over 300 µΩ cm came out at 0.4 to 0.7 of that. Only one of the 93 held nitrogen, and none was a boride or phosphide of an early transition metal.", "at_300_k_microohm_cm": 194.0, "at_other_broadenings_microohm_cm": {"0.05 eV": 188.0, "0.2 eV": 201.0, "0.4 eV": 191.0}, "notes_on_the_results": {"cautions": ["Among the checked alloys that were calculated at 100 to 200 µΩ cm, one constant did as well as this method (22%), so a small difference from another such alloy may not be real."]}}, "density_of_states": {"method": "Our sums over the same levels, in r²SCAN without spin, by our plane-wave PAW DFT code, each broadened by exp(−x²/s²) with s = 0.15 eV, and counting both spins.", "known_error": "It wasn't checked against measurements. A measured Sommerfeld coefficient is larger than the bare one, by the electrons' coupling to vibrations and spins.", "at_the_fermi_level_per_ev_and_atom": 0.47}, "run_times": ["r²SCAN ground state and Kubo–Greenwood sums in our DFT code (103 atoms): 170 s on 16 vCPUs (AMD EPYC)."]}